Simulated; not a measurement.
{"formula": "Ni2ZrGe", "space_group": "Cmcm", "property": "relaxed structure and formation energy", "method": {"name": "r²SCAN", "program": "dft", "known_error": "On alloys and other crystals with few anions or none in our tests, it missed measured formation enthalpies by 0.05 eV per atom and volumes by 1.5% on average. Its competing phases and elements may have used any of our builds. Put on one zero, their energies agreed within 0.13 meV per atom in nine of ten, but about one magnetic run in fifty ended in another state."}, "notes": ["A learned potential took the relaxation's first steps, and DFT finished it. No distortion of lower symmetry was looked for, except any that an order of spins or orbitals brings, so the crystal may be unstable against one.", "The hull is built from a list of measured and predicted phases of these elements, in the same method. Most of those were relaxed by a learned potential and then loosely by DFT, which in a few left the potential's cell as it was.", "In our tests the cohesive energies of 22 transition metals missed by 0.4 eV per atom on average, and a compound carries its elements' errors in proportion.", "The states at the Fermi level are averaged over about 0.1 eV."], "structure": {"cell": {"a": 3.717, "b": 9.526, "c": 6.435}, "sites": [["Ni", "8f", 0, 0.1306, 0.0549], ["Zr", "4c", 0, 0.4377, 0.25], ["Ge", "4c", 0, 0.7227, 0.25]], "relaxed_in": "r²SCAN", "before_relaxation": {"source": "a calculated one from the Alexandria database", "space_group": "Cmcm", "cell": {"a": 3.718, "b": 9.642, "c": 6.531}, "sites": [["Ni", "8f", 0, 0.1295, 0.0551], ["Zr", "4c", 0, 0.4395, 0.25], ["Ge", "4c", 0, 0.7241, 0.25]]}}, "values": {"formation_energy_eV_per_atom": -0.594, "energy_above_hull_meV_per_atom": 75, "cohesive_energy_eV_per_atom": 5.31, "band_gap_eV": 0.0, "states_at_fermi_level_per_eV_per_atom": 0.62, "unenhanced_sommerfeld_coefficient_mJ_per_K2_per_mol_of_atoms": 1.45, "density_g_per_cm3": 8.2, "volume_Å3_per_atom": 14.24, "magnetic_order": "none", "dimensions_of_bonding": 3, "is_polar": false, "nearest_neighbours_Å": {"Ni–Ge": 2.41, "Zr–Ge": 2.72}, "neighbours": {"Ni": "3 Ge at 2.41 Å, 2 Ni at 2.51 and 2.59 Å and 5 Zr (2 at 2.78, 2 at 2.90 and 1 at 3.18 Å) [2 more Ni at 3.02 Å]", "Zr": "3 Ge (1 at 2.72 and 2 at 2.77 Å), 10 Ni (4 at 2.78, 4 at 2.90 and 2 at 3.18 Å) and 2 Zr at 3.43 Å", "Ge": "6 Ni at 2.41 Å and 3 Zr (1 at 2.72 and 2 at 2.77 Å)"}, "shortest_distances_of_other_pairs_Å": {"Ge–Ge": 3.72}, "lowest_mixture_of_other_formulas": [{"formula": "Zr6Ni16Ge7", "space_group": "Fm-3m", "share_of_atoms": 0.604, "formation_energy_eV_per_atom": -0.603, "structure_is_from": "the Materials Project"}, {"formula": "ZrNiGe", "space_group": "F-43m", "share_of_atoms": 0.312, "formation_energy_eV_per_atom": -0.855, "structure_is_by_analogy": true}, {"formula": "ZrNi3", "space_group": "P6_3/mmc", "share_of_atoms": 0.083, "formation_energy_eV_per_atom": -0.441, "structure_is_from": "the Materials Project"}], "energy_above_that_mixture_meV_per_atom": 75}, "notes_on_the_results": {"notes": ["The formation energy is relative to ferromagnetic fcc Ni, ω-Zr (lower in r²SCAN than its usual form) and diamond Ge.", "Another structure of this formula, one from Alexandria in space group P6_3/mmc, lies 43 meV per atom below the crystal. That structure has a formation energy of −0.636 eV per atom and 14.2 Å³ per atom, and is listed with 8 atoms in its primitive cell. On its own mesh of k-points, that structure's gap is zero in r²SCAN.", "No lower state came from starting with parallel or opposed spins."]}, "run_times": {"relaxation_and_ground_state": ["The learned potential PET-OMat, first guess at the structure, which DFT may not use (8 atoms): 8 s on 4 vCPUs (AMD EPYC).", "r²SCAN single point, 9 runs (8 atoms): from 6 s (300 k-points, light settings) to 23 s (300 k-points, spin-polarised, light settings) on 4 vCPUs, summing to 2.0 min.", "r²SCAN single point, 2 runs (16 atoms, 150 k-points, spin-polarised, light settings): 10 to 11 s each on 16 vCPUs (AMD EPYC).", "r²SCAN relaxation, 2 runs (8 atoms, 5 steps): 7 s (320 k-points) and 12 s (800 k-points) on 16 vCPUs (AMD EPYC).", "r²SCAN single point with band energies (8 atoms, 384 k-points, bands at 327 k-points): 10 s on 16 vCPUs (Intel Xeon).", "Together these used 22 vCPU-minutes."]}}